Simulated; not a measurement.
{"formula": "C12H11NO3", "space_group": "P-1", "property": "spin–orbit splittings at the band edges", "method": {"name": "r²SCAN with spin–orbit coupling", "program": "dft", "known_error": "In our tests on 11 semiconductors with no atom heavier than tellurium, r²SCAN's split-off energies were typically 5% under the measured ones (in Carrier and Wei, arXiv:cond-mat/0403409), while its gaps are usually too narrow, and its spin splittings have had only one test against measurement (Sakano et al., arXiv:1205.3005)."}, "notes": ["The bands, and so the gap, were made self-consistent with spin–orbit coupling, with no atom moved.", "The crystal has an inversion, which with time reversal keeps every level twofold, so no band's spins are split.", "Coordinates of k are in the reciprocal axes of the conventional cell.", "The remaining notes are on the crystal's structure and ground state.", "In a crystal of molecules, the gap in r²SCAN+rVV10 was typically 35 to 45% narrower than by G₀W₀ in our tests."], "values": {"r²SCAN_gap_without_the_coupling_eV": 2.9, "r²SCAN_gap_with_the_coupling_eV": 2.9, "valence_top_at": "near k = (0.25, 0, 0)", "conduction_bottom_at": "Γ", "valence_spin_splitting_meV": 0, "valence_spin_splitting_coefficient_α_eV_Å": 0, "conduction_spin_splitting_meV": 0, "conduction_spin_splitting_coefficient_α_eV_Å": 0}, "structure": {"cell": {"a": 6.503, "b": 6.978, "c": 11.154, "alpha": 102.86, "beta": 98.59, "gamma": 101.73}, "sites": [["C", "2i", 0.0312, 0.0602, 0.3624], ["C", "2i", 0.0524, 0.4887, 0.2869], ["C", "2i", 0.0588, 0.0606, 0.7581], ["C", "2i", 0.071, 0.7136, 0.9351], ["C", "2i", 0.0725, 0.8959, 0.1555], ["C", "2i", 0.0951, 0.4124, 0.1709], ["C", "2i", 0.2199, 0.6058, 0.3982], ["C", "2i", 0.2518, 0.1383, 0.4007], ["C", "2i", 0.2586, 0.3029, 0.001], ["C", "2i", 0.2955, 0.9744, 0.1937], ["C", "2i", 0.2999, 0.4303, 0.1352], ["C", "2i", 0.3821, 0.0941, 0.3153], ["H", "2i", 0.0732, 0.9079, 0.5726], ["H", "2i", 0.1709, 0.5786, 0.4834], ["H", "2i", 0.2306, 0.1225, 0.784], ["H", "2i", 0.2425, 0.7676, 0.4033], ["H", "2i", 0.2464, 0.6095, 0.7766], ["H", "2i", 0.32, 0.3946, 0.9402], ["H", "2i", 0.3195, 0.2312, 0.4957], ["H", "2i", 0.3399, 0.1796, 0.9968], ["H", "2i", 0.3717, 0.5675, 0.389], ["H", "2i", 0.3986, 0.9416, 0.1285], ["H", "2i", 0.4453, 0.8462, 0.6571], ["O", "2i", 0.1454, 0.5395, 0.695], ["O", "2i", 0.2656, 0.7579, 0.9349], ["O", "2i", 0.4782, 0.5278, 0.1956], ["N", "2i", 0.0252, 0.2253, 0.9656]], "relaxed_in": "r²SCAN+rVV10", "starting_structure": "a measured one from the Crystallography Open Database"}, "ground_state": {"method": "r²SCAN+rVV10", "program": "dft", "energy_above_hull_meV_per_atom": 188, "magnetic_order": "none"}, "notes_on_the_results": {"notes": ["Without the coupling, neither edge is a threefold level that lies clear of the other bands, so no split-off energy is given."]}, "run_times": {"this_property": ["r²SCAN single point, 2 runs (54 atoms): 12 s (24 k-points) and 29 s (90 k-points) on 16 vCPUs (Intel Xeon).", "r²SCAN single point with band energies, 2 runs (54 atoms, 24 k-points): 12 s (bands at 37 k-points) and 31 s (bands at 113 k-points) on 16 vCPUs (Intel Xeon).", "r²SCAN+SOC single point with band energies (54 atoms, 24 k-points, with a search for the band edges over many further k-points): 33 s on 16 vCPUs (Intel Xeon).", "Together these used 31 vCPU-minutes."]}}